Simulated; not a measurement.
{"formula": "CsCaHCl2", "space_group": "P4/mmm", "property": "relaxed structure and formation energy", "method": {"name": "r²SCAN+rVV10", "program": "dft"}, "notes": ["A learned potential took the relaxation's first steps, and DFT finished it. No distortion of lower symmetry was looked for, except any that an order of spins or orbitals brings, so the crystal may be unstable against one.", "The hull is built from a list of measured and predicted phases of these elements, in the same method. Most of those were relaxed by a learned potential and then loosely by DFT, which in a few left the potential's cell as it was.", "The formation energy leaves out zero-point energy, which matters with so much hydrogen.", "The formation energy is relative to bcc Cs, fcc Ca, H₂ molecules and Cl₂ molecules.", "Our list of phases has no other structure of this formula, so none was compared.", "The gap in r²SCAN+rVV10 is typically 20 to 30% too narrow, by our tests."], "structure": {"cell": {"a": 5.488, "c": 4.457}, "sites": [["Cs", "1a", 0, 0, 0], ["Ca", "1d", 0.5, 0.5, 0.5], ["H", "1c", 0.5, 0.5, 0], ["Cl", "2e", 0, 0.5, 0.5]], "relaxed_in": "r²SCAN+rVV10", "before_relaxation": {"source": "a calculated one from the Alexandria database", "space_group": "P4/mmm", "cell": {"a": 5.576, "c": 4.524}, "sites": [["Cs", "1a", 0, 0, 0], ["Ca", "1d", 0.5, 0.5, 0.5], ["H", "1c", 0.5, 0.5, 0], ["Cl", "2e", 0, 0.5, 0.5]]}}, "values": {"formation_energy_eV_per_atom": -1.975, "energy_above_hull_meV_per_atom": 49, "cohesive_energy_eV_per_atom": 3.57, "band_gap_eV": 3.83, "gap_is_direct": false, "least_direct_gap_eV": 4.06, "density_g_per_cm3": 3.03, "volume_Å3_per_atom": 26.85, "magnetic_order": "none", "dimensions_of_bonding": 3, "is_polar": false, "nearest_neighbours_Å": {"Ca–H": 2.23, "Ca–Cl": 2.74, "Cs–Cl": 3.54}, "neighbours": {"Cs": "8 Cl at 3.54 Å [CsCl₈ cube]", "Ca": "2 H at 2.23 Å (180° apart) and 4 Cl at 2.74 Å [CaH₂Cl₄ octahedron]", "H": "2 Ca at 2.23 Å (180° apart)", "Cl": "2 Ca at 2.74 Å (180° apart) and 4 Cs at 3.54 Å"}, "lowest_mixture_of_other_formulas": [{"formula": "CsCaCl3", "space_group": "Pm-3m", "share_of_atoms": 0.417, "formation_energy_eV_per_atom": -2.691, "structure_is_from": "the Materials Project"}, {"formula": "Ca7H12Cl2", "space_group": "P-6", "share_of_atoms": 0.35, "formation_energy_eV_per_atom": -1.02, "structure_is_from": "the Materials Project"}, {"formula": "CsCl", "space_group": "Pm-3m", "share_of_atoms": 0.233, "formation_energy_eV_per_atom": -2.341, "structure_is_from": "the Materials Project"}], "energy_above_that_mixture_meV_per_atom": 49}, "notes_on_the_results": {"notes": ["Through its 2 H and 4 Cl, Ca shares corners with 6 Ca (Ca–H/Cl–Ca 180°). That count leaves out Cs.", "No moments survive from a start with parallel spins.", "The band gap is indirect, from Z to R. The least direct gap lies at R."], "on_the_method": {"known_error": "On compounds with a large volume per atom in our tests, it missed measured formation enthalpies by 0.06 eV per atom and volumes by 1.7% on average. Its competing phases and elements may have used any of our builds. Put on one zero, their energies agreed within 0.13 meV per atom in nine of ten, but about one magnetic run in fifty ended in another state."}}, "run_times": {"relaxation_and_ground_state": ["The learned potential PET-MAD, first guess at the structure, which DFT may not use (5 atoms): 9 s on 4 vCPUs (AMD EPYC).", "r²SCAN+rVV10 single point, 2 runs (5 atoms): 7 s (300 k-points) and 13 s (72 k-points, spin-polarised) on 4 vCPUs.", "r²SCAN+rVV10 relaxation (5 atoms, 72 k-points, 5 steps): 13 s on 4 vCPUs (Intel Xeon).", "r²SCAN+rVV10 single point with band energies, 2 runs (5 atoms, 72 k-points): 8 s (bands at 55 k-points) and 8 s (bands at 14 k-points) on 4 vCPUs (Intel Xeon).", "Together these used 3.9 vCPU-minutes."]}}